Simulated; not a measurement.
{"fragment": "H", "formula": "H", "covered_by": "H*, 13 in the cell, or 7.8 a nm²", "face": "Mo(321)", "about": "Part of a network of reactions for the thermal atomic layer deposition of Mo on itself. The slab was cut from the crystal at rev-vdW-DF2's lattice (a = 3.149 Å), and is 8.2 Å thick, with its lowest 45% of atoms held. It has narrow (110) terraces, between close-packed steps. In rev-vdW-DF2's tests of this slab with Cl, CO and an adatom, a finer k-mesh than the energies' moved an energy of adsorption by up to 0.02 eV (0.9%), a wider cell (where the site was the same) by 0.010 eV (0.5%), and more held layers by 0.007 eV (0.4%), where the percentages are of those energies' mean size.", "method": "Plane-wave PAW DFT in our DFT code. rev-vdW-DF2 made the structures and vibrations, from starts that learned potentials proposed, and r²SCAN+rVV10, optB88-vdW and RPBE are single points on those structures. optB88-vdW is close kin to rev-vdW-DF2, so their agreement shows little. RPBE has no dispersion, so it binds large fragments too weakly, to the slab and to each other. A star marks what is adsorbed. Energies are electronic, with no zero-point energy unless they say so. PET-MAD ran with D3 dispersion. The slab is Mo99, with its lowest 45 atoms held, in a cell of 1.67 nm² by 22.5 Å, with a dipole correction. Its k-mesh is 2×2 shifted for structures and 2×2 shifted for energies, which are extrapolated from a Gaussian smearing of 0.2 eV. Each energy had a search for lower electronic states. rev-vdW-DF2's also tested for a magnet, and the other methods have spin only where it found one. In a bond or a structure the slab's atoms are marked (s) and the layer's (l), and z is from the slab's highest atom under the layer alone. Atoms count as bonded within 1.22 times the sum of their covalent radii plus 0.1 Å, and hollows of different stacking aren't told apart. Wavenumbers are with the slab held still, so by the reduced mass the stretch of a bond to one of its atoms is too low, by up to about half where that atom is much the lighter. The layer is held still too, so the stretch of a heavy atom's bond to one of its light atoms can be several times too low. The layer's copies are spectators, and whatever the equation names is added to them. Every structure has that same count, which stay whole on the slab but are arranged anew, and its energy is taken against the layer alone, as its own search arranged it, which needn't be the lowest way. What is added can squeeze the spectators into the rest of a small cell, which can cost more than on a wide face at this coverage. Only a metal atom that is added, bare or in a complex, may bond to spectators, and not if one of its ligands is their like. Any other bond to one counts as another species, and so as another step. Whether such a layer would form, or last at a process's temperature, isn't tested here.", "the_layer_alone_in_rev-vdW-DF2": {"copies_by_their_bonds": {"H to 2 Mo": 9, "H to 3 Mo": 4}}, "known_errors": ["Against 9 binding energies of H, O and small molecules on Ru, Rh and Ir, derived from measurements, the mean absolute error was 0.33 eV (29% of the mean size) in rev-vdW-DF2, 0.49 (43%) in r²SCAN+rVV10, 0.33 (29%) in optB88-vdW and 0.29 (25%) in RPBE. In rev-vdW-DF2, all of them were too strong. RPBE's error is mostly that of NH₃ and two alkanes, which it binds too weakly or not at all. In rev-vdW-DF2, 7 differences between them of over 0.2 eV (0.61 on average) were 25% off, and 100% had the right sign. So rev-vdW-DF2 missed our pass mark (0.2 eV and 25%, with differences under 50% off and 85% right in sign). Trends between faces are barely tested. No measured case had a halogen, a precursor or a large ligand, or was on Mo or a compound.", "That check is of clean faces. Among spectators only two values were checked, water's binding among O on Ru and CO's barrier to burning among O on Rh (with 0.44 of a layer, against the measured 0.5), and the mean absolute error was 0.18 eV (20% of the mean size) in rev-vdW-DF2, 0.33 (37%) in r²SCAN+rVV10, 0.18 (21%) in optB88-vdW and 0.27 (30%) in RPBE. These are too few for a pass.", "A lower arrangement may exist. A fragment that is no step's reactant has seldom had such a start.", "Of 161 random states and tops on covered faces, a search twice as long from another seed found one lower by over 0.1 eV for 29 (18%), by 1.12 eV at most, and only a higher one for 25. It found one for 1 of the 2 that had none.", "In 14 random cases with no spin in the narrower cells, VASP's r²SCAN+rVV10 gave the saddles' heights over their two ends within 0.008 eV of this program's on average (1.0% of their mean size), and 0.04 eV at worst."], "search": "The learned potential PET-MAD relaxed 65 starts, and then 32 changes to the lowest. Another learned potential relaxed the lowest again. DFT relaxed 4 of the proposed structures.", "reaction": "0.5 H2(g) → H*", "its_energy_eV": {"covered": {"rev-vdW-DF2": -0.7, "r²SCAN+rVV10": -0.8, "optB88-vdW": -0.65, "RPBE": -0.54, "range": "0.26 eV, 39% of their mean size (0.15 eV without RPBE)", "signs": "agree"}, "clean": {"rev-vdW-DF2": -0.77, "r²SCAN+rVV10": -0.9, "optB88-vdW": -0.75, "RPBE": -0.69}}, "rise_from_the_clean_face_eV": {"rev-vdW-DF2": 0.07, "r²SCAN+rVV10": 0.1, "optB88-vdW": 0.1, "RPBE": 0.14, "range": "0.07 eV, 68% of their mean size (0.03 eV without RPBE)", "signs": "agree"}, "in_rev-vdW-DF2": {"bonded": "H to 2 Mo", "bonded_on_the_clean_face": "H to 2 Mo", "bonds_to_the_slab_Å": {"H1–Mo(s)": [1.88, 1.9]}, "bader_charge_e": -0.44, "work_function_eV": {"the_layer_alone": 5.14, "with_it": 5.13}, "wavenumbers_cm-1": "330 1185 1298", "to_the_nearest_spectators_Å": ["H1–H(l) 2.73", "H1–H(l) 2.73", "H1–H(l) 4.29"], "structure_Å": "H1 0.00 0.00 1.31; Mo(s) -1.17 -0.71 -0.01; Mo(s) 1.20 0.62 0.00; H(l) 2.30 1.47 1.30; H(l) -2.44 -1.22 1.29; H(l) 0.15 -4.06 -0.07"}, "notes": ["Some of the clean face's values are from a cell of another width."], "run_times": ["a search for a fragment's layers with the learned potential PET-MAD (139 atoms): 1,909 s on 16 vCPUs (AMD EPYC).", "anneals by molecular dynamics, and relaxations with a learned potential, and not DFT (112 atoms): 108 s on one shared H100.", "relaxations with a learned potential, and not DFT, 2 runs (112 to 113 atoms): 1 s each on one shared H100.", "rev-vdW-DF2 relaxation of a slab in our DFT code, 8 runs (112 to 113 atoms): 90 to 201 s each on 16 vCPUs (AMD EPYC, Intel Xeon).", "rev-vdW-DF2 single point on a slab in our DFT code, with a search for lower electronic states, 4 runs (112 to 113 atoms): 40 to 635 s each on 16 vCPUs (AMD EPYC, Intel Xeon).", "a search for a fragment's poses with the learned potential PET-MAD (100 atoms): 100 s on 16 vCPUs (Intel Xeon).", "a search for a fragment's poses among spectators with the learned potential PET-MAD (113 atoms): 148 s on 16 vCPUs (Intel Xeon).", "r²SCAN+rVV10 single point on a slab in our DFT code, with a search for lower electronic states, 2 runs (112 to 113 atoms): 220 to 489 s each on 16 vCPUs (AMD EPYC, Intel Xeon).", "optB88-vdW single point on a slab in our DFT code, with a search for lower electronic states, 2 runs (112 to 113 atoms): 105 to 135 s each on 16 vCPUs (Intel Xeon).", "RPBE single point on a slab in our DFT code, with a search for lower electronic states, 2 runs (112 to 113 atoms): 36 to 154 s each on 16 vCPUs (AMD EPYC, Intel Xeon).", "rev-vdW-DF2 force constants of an adsorbate by finite differences in our DFT code (113 atoms): 183 s on 16 vCPUs (AMD EPYC)."]}